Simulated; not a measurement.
{"title": "The binding of S–S pairs in Cu", "host": {"structure": "face-centred cubic", "space_group": "Fm-3m (225)", "sites_in_the_supercell": 108, "its_shortest_side_Å": 10.7}, "method": "Plane-wave PAW DFT in VASP 6.6.1, at 0 K and with no zero-point energy, in one periodic supercell of the ideal crystal. The learned potential PET-MAD proposed starts, and r²SCAN relaxed them. PBEsol and RPBE are single points on those structures, scaled to each one's own volume, and might themselves prefer others. All three share r²SCAN's corrections for a denser k-mesh and for elastic images. Relaxations were at a fixed lattice, at 420 eV on a 2×2×2 shifted mesh. The pairs' began shaken, and any symmetry that they nearly ended with was then made exact. The guests' values are from final single points at 500 eV, on a 4×4×4 shifted mesh, with Gaussian smearing of 0.2 eV extrapolated to none. The denser mesh is 6×6×6 shifted, with r²SCAN's density held, so VASP warns of its stress and forces, which aren't used. The potential relaxed 16 placings of the pair, and r²SCAN 3 of those: the nearest few, and the potential's lowest. So a lower form, or a bound one further apart, can have been missed. Sites are compared without the correction for images, with a replaced atom going to the bulk. No run with a guest had spin.", "definitions": "A binding energy is the total energy of the two lone guests' cells, less that of the pair's cell and the perfect one, so it's positive where they attract. It's corrected for each cell's elastic energy with its periodic images, by point dipoles in an anisotropic continuum, from r²SCAN's stresses and stiffness in all three methods. Each guest is on the site that r²SCAN found lowest for it alone, of those listed as tried, and may shift in a pair. Only the lowest place of each sort is given, and another, such as a second kind of void, can lie within 0.03 eV. The host lacks only the atoms that the guests replace. No further vacancy, antisite or third guest takes part, and nothing precipitates, though any of those may lie far lower. Spins are collinear, with no spin–orbit coupling. A relaxation volume is that by which the free crystal would swell, and a moment is that in the atom's own sphere. A guest's neighbours are the host's atoms up to 0.35 Å beyond its nearest. A lone guest's offset of under 0.1 Å from its site may only be left from a shaken start.", "lab_check": "Pairs of two substitutional guests narrowly missed one of our marks against measurements. For five first-neighbour pairs of In in Cu and Ag, measured by perturbed angular correlation (tabulated by Baumvol et al., Phys. Rev. B 22, 5115), r²SCAN's mean error is 0.032 eV, or 29% of their mean binding, where the mark was 30%. But its mean error in their differences is 78% of the mean difference, where the mark was 70%. The sign is right in those five, and in five of six others of In in Ag (measured by Sternik and Królas). The sixth, In–Mn, attracts in the lab, while r²SCAN finds next to no binding. No other host, and no non-metal guest, was checked.", "known_errors": "The cell's size is probably the largest error. Going from 108 to 256 atoms moved r²SCAN's binding energy of the closest pair by 0.004 eV (2%) for Al–Al in Cu and 0.005 (10%) for Cu–Cu in Al, but by 0.08 (48%) for Ti–O in Al, whose greatest fell by 0.06 (60%). So one of under about 0.1 eV may be the cell's, even where the methods agree. Relaxing at the coarser settings can leave 0.02 eV, which is 20% of a weak binding of 0.1 eV. In five cases, denser meshes moved r²SCAN's by up to 0.024 eV (at most 14% of a case's largest), and the other two methods', with the shared correction, by up to 0.04 (at most 42%). In two, a higher cutoff with harder datasets moved them by up to 0.008 eV (5%). Those tests moved a lone guest's relaxation volume by up to 1.3 Å³ (20%). A harder search with the same potential, from another seed, found no lower pair in 6 of 6 cases. All these tests were in Al or Cu, but for one of the self-consistent mesh in Mo. Halving the smearing moves a binding energy by 0.005 eV on average (5% of a weak one), and by up to 0.025. No second code has repeated these values.", "host's_volume_per_atom_Å³": {"r²SCAN": 11.39, "PBEsol": 11.31, "RPBE": 12.41}, "lone_guests_in_r²SCAN": {"S": {"site": "in place of Cu", "other_sites_tried_eV_above_it": {"between the sites": 2.01}, "neighbours_Å": "2 Cu at 2.53, 1 Cu at 2.54, 2 Cu at 2.55, 2 Cu at 2.56, 2 Cu at 2.58, 1 Cu at 2.59, 2 Cu at 2.60", "off_its_site_Å": 0.05, "Bader_charge": -0.75, "relaxation_volume_Å³": 4.1, "principal_elastic_dipoles_eV": [4.2, 4.2, 4.2]}}, "pairs": [{"distance_Å": 3.12, "binding_energy_eV": {"r²SCAN": 0.376, "PBEsol": 0.301, "RPBE": 0.332}, "of_which_the_corrections_eV": {"for_images": 0.012, "to_the_densest_mesh": -0.016}, "r²SCAN": {"their_sites'_distance_Å": 2.53, "shared_neighbours": 0, "change_in_relaxation_volume_Å³": 0.9, "host's_largest_move_Å": 0.08, "first S": {"neighbours_Å": "1 Cu at 2.31, 4 Cu at 2.45, 2 Cu at 2.58", "off_its_site_Å": 0.3, "Bader_charge": -0.75}, "second S": {"neighbours_Å": "1 Cu at 2.31, 4 Cu at 2.45, 2 Cu at 2.58", "off_its_site_Å": 0.3, "Bader_charge": -0.75}}}, {"distance_Å": 3.58, "binding_energy_eV": {"r²SCAN": 0.146, "PBEsol": 0.113, "RPBE": 0.125}, "of_which_the_corrections_eV": {"for_images": 0.007, "to_the_densest_mesh": -0.021}, "r²SCAN": {"their_sites'_distance_Å": 3.57, "shared_neighbours": 4, "change_in_relaxation_volume_Å³": -0.1, "host's_largest_move_Å": 0.08, "first S": {"neighbours_Å": "4 Cu at 2.56, 4 Cu at 2.57, 4 Cu at 2.58", "off_its_site_Å": 0.0, "Bader_charge": -0.77}, "second S": {"neighbours_Å": "4 Cu at 2.56, 4 Cu at 2.57, 4 Cu at 2.58", "off_its_site_Å": 0.0, "Bader_charge": -0.77}}}, {"distance_Å": 4.45, "binding_energy_eV": {"r²SCAN": -0.087, "PBEsol": -0.061, "RPBE": -0.058}, "of_which_the_corrections_eV": {"for_images": 0.007, "to_the_densest_mesh": -0.031}, "r²SCAN": {"their_sites'_distance_Å": 4.37, "shared_neighbours": 2, "change_in_relaxation_volume_Å³": -0.2, "host's_largest_move_Å": 0.05, "first S": {"neighbours_Å": "3 Cu at 2.53, 2 Cu at 2.56, 4 Cu at 2.57, 2 Cu at 2.58, 1 Cu at 2.59", "off_its_site_Å": 0.04, "Bader_charge": -0.75}, "second S": {"neighbours_Å": "3 Cu at 2.53, 2 Cu at 2.56, 4 Cu at 2.57, 2 Cu at 2.58, 1 Cu at 2.59", "off_its_site_Å": 0.04, "Bader_charge": -0.75}}}], "greatest_binding_energy_of_these_eV": {"r²SCAN": 0.376, "PBEsol": 0.301, "RPBE": 0.332}, "the_methods'_agreement": {"the_closest_form": "attracts in r²SCAN, PBEsol and RPBE", "each_method's_lowest_form": "attracts in r²SCAN, PBEsol and RPBE", "methods_that_prefer_another_form_than_r²SCAN's_by_over_0.02_eV": "none"}, "pairing_constant": {"about": "The number of pairs over the product of the lone guests' numbers, all three counted per host atom, in a dilute solution at equilibrium. It's summed over the listed forms that bind, each by its number of orientations, and has no vibrational or magnetic entropy, so it's good only to an order of magnitude at best. It's less sure where a lone guest rattles on its site, as F does in Cu, whose 24 orientations could as well count as one. The guests may not move fast enough to reach it.", "log10_at_100_°C": {"r²SCAN": 5.9, "PBEsol": 4.8, "RPBE": 5.3}, "log10_at_400_°C": {"r²SCAN": 3.6, "PBEsol": 3.0, "RPBE": 3.3}}, "atoms_near_r²SCAN's_lowest_pair_Å": "S 0.00 0.00 0.00; S 2.20 -2.20 0.00; Cu -1.63 1.63 0.00; Cu 3.83 -3.83 0.00; Cu -1.61 -0.21 1.83; Cu 0.21 1.61 1.83; Cu 1.99 -3.82 1.83; Cu -1.61 -0.21 -1.83; Cu 0.21 1.61 -1.83; Cu 1.99 -3.82 -1.83; Cu 3.82 -1.99 1.83; Cu 3.82 -1.99 -1.83; Cu 2.02 1.61 0.00; Cu 3.81 -0.19 0.00; Cu 0.19 -3.81 0.00; Cu -1.61 -2.02 0.00; Cu 2.02 -0.19 1.83; Cu 2.02 -0.19 -1.83; Cu 0.19 -2.02 1.83; Cu 0.19 -2.02 -1.83", "doubts": ["Each guest replaces an atom of its own. The two weren't tried in place of a single atom, which may be lower.", "Some of these results are doubtful; see the notes after them."], "notes_on_the_results": {"doubts": ["r²SCAN's binding energy is still -0.09 eV in the farthest form, so further shells, and the guests' periodic images, may matter too."]}, "run_times": ["a reference's energy against its size, by r²SCAN in VASP (1 atoms): 138 s on 32 vCPUs (AMD EPYC).", "a reference's energy against its size, by PBEsol in VASP (1 atoms): 50 s on 32 vCPUs (AMD EPYC).", "a reference's energy against its size, by RPBE in VASP (1 atoms): 55 s on 32 vCPUs (AMD EPYC).", "a relaxation by r²SCAN at the quick settings, in VASP, 9 runs (108 to 109 atoms): 539 to 5,120 s each on 32 vCPUs (AMD EPYC, Intel Xeon).", "the strained host, for its stiffness, by r²SCAN in VASP, 6 runs (1 atoms): 391 to 592 s each on 32 vCPUs (AMD EPYC).", "tests of the perfect cell for a distortion and a moment, by r²SCAN in VASP (108 atoms): 4,659 s on 32 vCPUs (AMD EPYC).", "a single point by r²SCAN at the final settings, and on a denser mesh with its density held, in VASP, 8 runs (108 to 109 atoms): 1,331 to 9,739 s each on 32 vCPUs (AMD EPYC, Intel Xeon).", "a search with the learned potential PET-MAD, 4 runs: 45 to 152 s each on 8 vCPUs (AMD EPYC, Intel Xeon).", "a single point by PBEsol at the final settings, in VASP, 5 runs (108 atoms): 366 to 2,112 s each on 32 vCPUs (AMD EPYC, Intel Xeon).", "a single point by RPBE at the final settings, in VASP, 5 runs (108 atoms): 449 to 3,568 s each on 32 vCPUs (AMD EPYC, Intel Xeon)."]}